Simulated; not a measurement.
{"material": "amorphous AlHoO₃ on monolayer MoSe₂", "family": "amorphous insulators on monolayer channels", "design": {"channel": "MoSe2", "host": "Al", "guest": "Ho", "share": 0.5, "nitrogen": 0}, "what": "one cell of amorphous AlHoO₃", "formula": "Al22Ho22O66", "method": "Quenched from the melt with the learned potential PET-MAD, which also gave the vibrations, and relaxed with its cell in r²SCAN (our DFT code). The gap with vibrations is from one snapshot, so its difference from the gap at rest is noisy. A gap is at Γ. It passes over one filled level for every 20 anions, and up to as many empty ones that are spread over fewer than ten atoms. The optical permittivity is from r²SCAN in VASP.", "check_against_measurements": {"summary": "This method failed its check, against 20 barriers for holes by photoemission on MoS₂ and WS₂ of one or more layers. A change of insulator was 1.31 eV off (root mean square), where 0.5 was allowed and predicting no change gives 1.28. The values were 1.0 eV off, and the worst, one each of TiO₂ and ZnO, 2.5 eV. Three changes of channel on silica were 0.95 eV off, against 0.57. Six conduction edges by internal photoemission were from 0.4 eV too low to 1.4 eV too high. These figures are from before hydrogen was tethered to the anions in the melt. The channel's gap, which the barrier for electrons subtracts, is unchecked, as are the density, the permittivity and the bonds.", "properties": {}}, "known_limit": "Where our DFT code holds a lanthanide's 4f shell in the core, it uses pslibrary's PAW files with an added f projector. That projector was set by agreement with VASP, so a repeat in VASP isn't wholly independent.", "caveats": ["The learned potential treated Ho as Y. DFT has Ho with its 4f shell in the core, so the edges leave out any 4f levels.", "By our own rule, a cell is partly crystallised if its cations' strongest Bragg peak is over half a perfect crystal's. Glassy ones have 0.15 to 0.4 of it, and some lie between.", "The hybrid's gaps of these glasses can miss those of real films by about 2 eV either way. Silica's is 9.9 eV against a measured 8.9 (Afanas'ev and Stesmans, 2000)."], "quench_ps": 13.8, "partly_crystallised": false, "density_g_cm3": 6.171, "optical_permittivity_zz": 3.274, "gap_ev": {"r2scan": 4.426, "hse06": 5.442, "dielectric_dependent_pbe0": 6.703, "dielectric_dependent_pbe0_with_vibrations": 6.417}, "cations": {"Al": {"anions_around": 4.182, "median_bond_angstrom": 1.778}, "Ho": {"anions_around": 6.682, "median_bond_angstrom": 2.29}}, "largest_force_left_ev_angstrom": 0.032, "structure_from_learned_potential": {"lattice_angstrom": [[11.309, 0.0, 0.0], [0.0, 11.309, 0.0], [0.0, 0.0, 11.309]], "sites_fractional": [["O", 0.5081, 0.8812, 0.5844], ["O", 0.363, 0.7132, 0.8733], ["O", 0.2409, 0.1428, 0.994], ["Ho", 0.7717, 0.2989, 0.6432], ["O", 0.8925, 0.4091, 0.5014], ["Al", 0.8128, 0.0951, 0.7898], ["O", 0.0099, 0.8669, 0.6387], ["O", 0.2324, 0.7199, 0.6361], ["O", 0.8163, 0.76, 0.172], ["Ho", 0.8872, 0.4345, 0.123], ["O", 0.3619, 0.7413, 0.395], ["Al", 0.3549, 0.2544, 0.9783], ["O", 0.823, 0.8817, 0.4481], ["O", 0.3699, 0.2213, 0.6081], ["Al", 0.7365, 0.818, 0.0501], ["O", 0.0098, 0.6657, 0.7556], ["Al", 0.5049, 0.7148, 0.9301], ["Ho", 0.2216, 0.0794, 0.7978], ["Al", 0.5859, 0.5183, 0.3607], ["Al", 0.5808, 0.5202, 0.1018], ["Al", 0.9139, 0.5381, 0.5942], ["O", 0.7886, 0.7627, 0.9127], ["O", 0.4662, 0.5727, 0.6693], ["Al", 0.0333, 0.603, 0.8972], ["O", 0.2388, 0.9685, 0.6225], ["O", 0.1438, 0.248, 0.7314], ["O", 0.8269, 0.1038, 0.6357], ["O", 0.02, 0.7226, 0.9921], ["O", 0.7276, 0.518, 0.0598], ["O", 0.5037, 0.2015, 0.9871], ["O", 0.9126, 0.0222, 0.8832], ["Al", 0.6033, 0.2589, 0.0975], ["O", 0.5243, 0.3821, 0.1489], ["O", 0.597, 0.1341, 0.1904], ["O", 0.6359, 0.364, 0.7797], ["O", 0.7343, 0.972, 0.0541], ["Ho", 0.9798, 0.8509, 0.8385], ["Ho", 0.9757, 0.9444, 0.3408], ["Ho", 0.5264, 0.2629, 0.4697], ["O", 0.1127, 0.8326, 0.4288], ["Ho", 0.453, 0.7848, 0.2049], ["O", 0.4581, 0.4379, 0.3975], ["O", 0.7786, 0.859, 0.6851], ["O", 0.5447, 0.6044, 0.2292], ["O", 0.1906, 0.3015, 0.4886], ["Ho", 0.0107, 0.3431, 0.8384], ["O", 0.6925, 0.6246, 0.7268], ["Al", 0.1424, 0.5934, 0.6853], ["Ho", 0.7334, 0.7218, 0.3599], ["O", 0.3621, 0.3191, 0.8388], ["O", 0.9276, 0.3285, 0.2914], ["O", 0.5764, 0.7889, 0.0509], ["O", 0.5223, 0.5627, 0.9597], ["Ho", 0.1763, 0.7078, 0.295], ["Al", 0.4713, 0.0641, 0.2764], ["O", 0.6488, 0.4235, 0.5379], ["Ho", 0.2011, 0.9432, 0.0802], ["Al", 0.148, 0.2381, 0.0934], ["Al", 0.8037, 0.3815, 0.3803], ["O", 0.3941, 0.1982, 0.3272], ["O", 0.1443, 0.2858, 0.2487], ["O", 0.58, 0.837, 0.3408], ["Ho", 0.7415, 0.4943, 0.8655], ["Ho", 0.6761, 0.9998, 0.5695], ["O", 0.4055, 0.0246, 0.8252], ["Ho", 0.3321, 0.3718, 0.2574], ["O", 0.8483, 0.6646, 0.5295], ["O", 0.6008, 0.0656, 0.3951], ["O", 0.2605, 0.475, 0.6492], ["Ho", 0.0774, 0.4238, 0.4018], ["Al", 0.4594, 0.8591, 0.441], ["O", 0.934, 0.4966, 0.9453], ["O", 0.2735, 0.7752, 0.1481], ["Al", 0.9666, 0.7226, 0.138], ["O", 0.235, 0.5256, 0.3475], ["O", 0.7385, 0.5056, 0.3158], ["O", 0.5642, 0.8182, 0.8271], ["Al", 0.7038, 0.7693, 0.7821], ["Al", 0.1504, 0.8451, 0.5778], ["Ho", 0.3627, 0.5153, 0.8242], ["Al", 0.7102, 0.1303, 0.3005], ["Al", 0.609, 0.5571, 0.6121], ["Al", 0.2458, 0.3186, 0.6343], ["O", 0.0712, 0.0989, 0.3934], ["O", 0.8804, 0.4542, 0.7212], ["O", 0.3791, 0.9782, 0.3788], ["Ho", 0.3599, 0.581, 0.5046], ["Al", 0.0145, 0.189, 0.2782], ["O", 0.063, 0.0996, 0.1471], ["O", 0.0144, 0.2889, 0.028], ["Ho", 0.5538, 0.0009, 0.9769], ["O", 0.0059, 0.5945, 0.2184], ["O", 0.1544, 0.9265, 0.8937], ["O", 0.6615, 0.073, 0.8272], ["O", 0.0494, 0.8444, 0.1935], ["Al", 0.8796, 0.8096, 0.5777], ["Ho", 0.8745, 0.1193, 0.049], ["O", 0.4217, 0.9808, 0.1423], ["O", 0.709, 0.2631, 0.3795], ["O", 0.852, 0.2425, 0.8282], ["Ho", 0.3865, 0.8488, 0.7305], ["O", 0.1571, 0.5259, 0.8395], ["O", 0.0643, 0.5502, 0.5565], ["Ho", 0.5172, 0.2087, 0.7722], ["Ho", 0.2547, 0.1104, 0.4631], ["O", 0.5882, 0.6317, 0.4715], ["O", 0.6113, 0.1781, 0.6112], ["O", 0.757, 0.2735, 0.0821], ["O", 0.2762, 0.3452, 0.0741], ["O", 0.8594, 0.0968, 0.262]]}, "structure_after_r2scan": {"lattice_angstrom": [[11.096, -0.034, 0.04], [-0.034, 11.246, -0.192], [0.04, -0.192, 11.384]], "sites_fractional": [["O", 0.5076, 0.8839, 0.5852], ["O", 0.3588, 0.7143, 0.8732], ["O", 0.2391, 0.1447, 0.9874], ["Ho", 0.7747, 0.2982, 0.6479], ["O", 0.8894, 0.4081, 0.5048], ["Al", 0.8163, 0.0932, 0.7867], ["O", 0.0115, 0.8631, 0.6449], ["O", 0.2344, 0.7192, 0.6346], ["O", 0.8152, 0.7663, 0.1727], ["Ho", 0.888, 0.435, 0.1247], ["O", 0.359, 0.7391, 0.396], ["Al", 0.3541, 0.2581, 0.9756], ["O", 0.8241, 0.8794, 0.4513], ["O", 0.3721, 0.2192, 0.6077], ["Al", 0.7355, 0.8214, 0.0513], ["O", 0.0098, 0.6619, 0.7583], ["Al", 0.5008, 0.7185, 0.9324], ["Ho", 0.2189, 0.0756, 0.7984], ["Al", 0.5799, 0.5216, 0.3467], ["Al", 0.5778, 0.5221, 0.0964], ["Al", 0.9141, 0.5395, 0.6005], ["O", 0.7882, 0.7628, 0.9129], ["O", 0.4662, 0.5861, 0.667], ["Al", 0.0374, 0.6049, 0.8993], ["O", 0.2409, 0.9677, 0.6203], ["O", 0.145, 0.2452, 0.7344], ["O", 0.8307, 0.1019, 0.6337], ["O", 0.0235, 0.7299, 0.992], ["O", 0.7278, 0.5163, 0.0586], ["O", 0.5038, 0.2022, 0.9862], ["O", 0.9183, 0.0241, 0.8791], ["Al", 0.6024, 0.2595, 0.0991], ["O", 0.523, 0.3857, 0.1509], ["O", 0.5909, 0.1338, 0.1876], ["O", 0.6392, 0.3617, 0.7879], ["O", 0.7352, 0.9757, 0.0508], ["Ho", 0.9818, 0.8489, 0.8391], ["Ho", 0.9735, 0.9425, 0.3412], ["Ho", 0.5271, 0.2658, 0.474], ["O", 0.1068, 0.829, 0.4297], ["Ho", 0.4517, 0.7919, 0.2078], ["O", 0.4582, 0.4376, 0.3966], ["O", 0.7754, 0.8628, 0.6861], ["O", 0.5415, 0.61, 0.2235], ["O", 0.1876, 0.2952, 0.4937], ["Ho", 0.0135, 0.3436, 0.8432], ["O", 0.6958, 0.6254, 0.7259], ["Al", 0.1453, 0.5919, 0.6872], ["Ho", 0.7358, 0.7196, 0.36], ["O", 0.3651, 0.3219, 0.8391], ["O", 0.9278, 0.3292, 0.2923], ["O", 0.5731, 0.7934, 0.053], ["O", 0.5226, 0.5657, 0.9564], ["Ho", 0.175, 0.7024, 0.2945], ["Al", 0.4664, 0.0654, 0.2752], ["O", 0.6477, 0.4191, 0.5505], ["Ho", 0.2024, 0.934, 0.0779], ["Al", 0.1475, 0.2368, 0.0925], ["Al", 0.8015, 0.3839, 0.3815], ["O", 0.3893, 0.1972, 0.3326], ["O", 0.1451, 0.2821, 0.2496], ["O", 0.5836, 0.8346, 0.3456], ["Ho", 0.7444, 0.5007, 0.8653], ["Ho", 0.6769, 0.0001, 0.5631], ["O", 0.4051, 0.0248, 0.8234], ["Ho", 0.3304, 0.3677, 0.2594], ["O", 0.8484, 0.6629, 0.5311], ["O", 0.5999, 0.0673, 0.3917], ["O", 0.2649, 0.4726, 0.6487], ["Ho", 0.0775, 0.4156, 0.4092], ["Al", 0.4584, 0.8584, 0.4428], ["O", 0.9374, 0.4995, 0.95], ["O", 0.2734, 0.767, 0.1484], ["Al", 0.9671, 0.726, 0.1359], ["O", 0.2315, 0.5216, 0.3497], ["O", 0.7382, 0.5071, 0.3152], ["O", 0.5619, 0.8215, 0.8316], ["Al", 0.7032, 0.7722, 0.7828], ["Al", 0.1511, 0.8423, 0.5764], ["Ho", 0.3676, 0.5169, 0.8189], ["Al", 0.7076, 0.1318, 0.2952], ["Al", 0.6104, 0.5615, 0.6076], ["Al", 0.2464, 0.3153, 0.6372], ["O", 0.073, 0.0968, 0.3879], ["O", 0.8854, 0.453, 0.7255], ["O", 0.3783, 0.9726, 0.3737], ["Ho", 0.3583, 0.5822, 0.504], ["Al", 0.0122, 0.1851, 0.2759], ["O", 0.0614, 0.0984, 0.14], ["O", 0.0133, 0.2912, 0.0295], ["Ho", 0.5523, 0.0035, 0.9733], ["O", 0.0038, 0.5981, 0.2122], ["O", 0.1586, 0.9209, 0.8908], ["O", 0.6626, 0.074, 0.8275], ["O", 0.0538, 0.8462, 0.1957], ["Al", 0.8791, 0.8103, 0.5794], ["Ho", 0.8769, 0.1206, 0.045], ["O", 0.4121, 0.9812, 0.1398], ["O", 0.7011, 0.2687, 0.371], ["O", 0.8555, 0.242, 0.8279], ["Ho", 0.3862, 0.846, 0.7311], ["O", 0.1626, 0.5273, 0.8391], ["O", 0.0668, 0.5476, 0.5587], ["Ho", 0.5196, 0.2059, 0.7721], ["Ho", 0.2546, 0.1068, 0.466], ["O", 0.588, 0.6289, 0.467], ["O", 0.6141, 0.1777, 0.6101], ["O", 0.7587, 0.2715, 0.0875], ["O", 0.2758, 0.3465, 0.077], ["O", 0.8597, 0.095, 0.2623]]}, "run_times": ["r²SCAN and HSE06 on the channel in our DFT code, 2 runs (3 to 12 atoms): 10 to 58 s each on 16 vCPUs (AMD EPYC).", "melt, quench and vibrations of the glass with PET-MAD, 6 runs (110 atoms): 1,949 to 2,790 s each on 4 vCPUs (AMD EPYC).", "r²SCAN relaxation of the glass in our DFT code, 6 runs (110 atoms): 90 to 721 s each on 16 vCPUs (AMD EPYC, Intel Xeon).", "levels of the glass in our DFT code, once with HSE06 and twice with dielectric-dependent PBE0, 6 runs (110 atoms): 188 to 344 s each on 16 vCPUs (AMD EPYC).", "melt and quench of the film with PET-MAD, 16 runs (142 atoms): 1,710 to 2,737 s each on 4 vCPUs (AMD EPYC).", "relaxation of the sheet on the film with PET-MAD and D3, 16 runs (178 atoms): 414 to 959 s each on 4 vCPUs (AMD EPYC).", "r²SCAN+rVV10 relaxation of the stack in our DFT code, 16 runs (178 atoms): 90 to 227 s each on 16 vCPUs (AMD EPYC, Intel Xeon)."]}